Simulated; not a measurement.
{"formula": "Cu2Au7Al2", "space_group": "Immm", "property": "electric field gradients and quadrupole couplings", "method": {"name": "r²SCAN", "program": "dft", "known_error": "These runs use's own PAW data, which differ from the ground state's."}, "notes": ["The gradients are for atoms at rest. Vzz is the tensor's principal value of largest size. A coupling is the size of eQVzz/h, for the isotope's tabulated quadrupole moment Q (Stone, IAEA, INDC(NDS)-0833, 2021). A site's number counts its element's sites in the structure's order.", "Spin–orbit coupling is left out, which can move the gradients at and beside Au. In our tests it moved some heavy elements' by next to nothing, and Bi's in Bi₂Se₃ by over half."], "caution": "Some of these results are doubtful; see the notes after them.", "structure": {"cell": {"a": 4.111, "b": 8.703, "c": 10.028}, "sites": [["Cu", "4g", 0, 0.2181, 0], ["Au", "2b", 0, 0.5, 0.5], ["Au", "4j", 0.5, 0, 0.3568], ["Au", "8l", 0, 0.2255, 0.3457], ["Al", "4i", 0, 0, 0.1785]], "relaxed_in": "r²SCAN", "starting_structure": "a calculated one from the Alexandria database"}, "values": {"sites": {"Cu": {"Vzz_1e21_V_per_m2": -3.3, "asymmetry": 0.33, "isotope": "63Cu", "quadrupole_coupling_size_MHz": 17.5, "highest_NQR_line_MHz": 8.92}, "Au1": {"Vzz_1e21_V_per_m2": 20.6, "asymmetry": 0.86, "Vzz_axis": "along c", "isotope": "197Au", "quadrupole_coupling_size_MHz": 273, "highest_NQR_line_MHz": 152}, "Au2": {"Vzz_1e21_V_per_m2": 15.0, "asymmetry": 0.66, "Vzz_axis": "along c (towards a neighbouring Au)", "isotope": "197Au", "quadrupole_coupling_size_MHz": 198, "highest_NQR_line_MHz": 106}, "Au3": {"Vzz_1e21_V_per_m2": 8.81, "asymmetry": 0.06, "Vzz_axis": "at 80° to its shortest bond (to Al)", "isotope": "197Au", "quadrupole_coupling_size_MHz": 117, "highest_NQR_line_MHz": 58.3}, "Al": {"Vzz_1e21_V_per_m2": 1.63, "asymmetry": 0.77, "isotope": "27Al", "quadrupole_coupling_size_MHz": 5.79, "highest_NQR_line_MHz": 1.59}}}, "ground_state": {"method": "r²SCAN", "program": "dft", "energy_above_hull_meV_per_atom": 53, "magnetic_order": "none"}, "notes_on_the_results": {"notes": ["By Löwdin's projections in the DFT code, Au1's d orbitals hold 9.66 electrons, and dxy + dx²−y² − (dxz + dyz)/2 − dz² is 0.00, with z along the axis of Vzz; Au2's d orbitals hold 9.72 electrons, and dxy + dx²−y² − (dxz + dyz)/2 − dz² is −0.01, with z along the axis of Vzz; Au3's d orbitals hold 9.70 electrons, and dxy + dx²−y² − (dxz + dyz)/2 − dz² is −0.05, with z along the axis of Vzz. These counts move charge from anions to cations, so they compare only between sites with like neighbours, and to about 0.03 electron. A positive imbalance makes Vzz more positive, but uneven p orbitals, which aren't counted, often outweigh it.", "The gradient at Au1, Au2 and Au3 is less sure than the known error says. Those of linear gold(I) were 11 to 38% too small, and those of square-planar gold(III) up to 1.9 mm/s off, most of all where the measured one is near zero.", "At Cu and Al, a coarser mesh of k-points may change the gradient by up to a quarter, or by 0.04 × 10²¹ V/m² where it is small.", "Where the asymmetry is near 1, Vzz's sign and axis say little."]}, "run_times": {"this_property": ["r²SCAN single point with electric field gradients (11 atoms, 1,152 k-points): 1.8 min on 4 vCPUs (Intel Xeon).", "r²SCAN single point with electric field gradients on a coarser k-mesh as a check (11 atoms, 576 k-points): 60 s on 4 vCPUs (Intel Xeon).", "r²SCAN single point (11 atoms, 576 k-points): 8 s on 16 vCPUs (AMD EPYC).", "Together these used 13 vCPU-minutes."]}}